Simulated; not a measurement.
{"formula": "Ho2UO6", "space_group": "Immm", "property": "Bader charges", "method": {"name": "r²SCAN, with Bader's analysis of the density", "program": "our DFT code", "known_error": "In our tests on ten compounds of lanthanides with 4f in the core, our DFT code's charge on the lanthanide was 0.03 to 0.08 e higher than VASP's, and no other element's differed by more."}, "notes": ["A Bader charge is not an oxidation state: in a salt it's usually smaller, and in an alloy it also counts how the atoms share the space.", "Our own script averages the atoms' charges, and gives any maximum of the density on a bond between two like atoms of a non-metal or metalloid to those atoms.", "The values leave out spin–orbit coupling.", "The remaining notes are on the crystal's structure and ground state.", "Ho is calculated as trivalent, with its 4f electrons held in the core, so their moment and levels are left out. Its PAW file is pslibrary's, regenerated with an added f projector that was set by agreement with VASP.", "Where empty 5f levels set the gap, that in r²SCAN can be far narrower than a hybrid functional's, and we haven't tested it against measurement.", "With spin–orbit coupling a gap in r²SCAN is usually too narrow, so it needn't be nearer the real one than the gap without.", "The ground state's values with spin–orbit coupling are our DFT code's without it, plus the changes that VASP finds in r²SCAN, since our DFT code can't add it with our PAW files that hold 4f electrons in the core."], "caution": "The crystal's structure or ground state is in some doubt; see the notes after the results.", "structure": {"cell": {"a": 3.799, "b": 5.292, "c": 11.004}, "sites": [["Ho", "4i", 0, 0, 0.3331], ["U", "2a", 0, 0, 0], ["O", "4h", 0, 0.2654, 0.5], ["O", "8l", 0, 0.2421, 0.1572]], "relaxed_in": "r²SCAN", "starting_structure": "a calculated one from the Alexandria database"}, "values": {"mean_charges_e": {"Ho": 2.24, "U": 2.99, "O": -1.24}, "mean_basin_volumes_Å3": {"Ho": 12.3, "U": 13.6, "O": 12.1}}, "ground_state": {"method": "r²SCAN", "program": "our DFT code", "energy_above_hull_meV_per_atom": 0, "magnetic_order_without_4f_moments": "none"}, "notes_on_the_results": {"notes": ["The remaining notes are on the crystal's structure and ground state.", "The ground state's band edges weren't searched for again with spin–orbit coupling, so its gap with that may be too wide."]}, "run_times": {"this_property": ["Our DFT code, r²SCAN single point with Bader charges (9 atoms, 360 k-points): 24 s on 4 vCPUs (Intel Xeon)."]}}